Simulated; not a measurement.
{"formula": "As2O3", "space_group": "P2_1/c", "property": "relaxed structure and ground state", "method": {"name": "rVV10", "program": "VASP 6.6.1", "in_general": "The crystal is relaxed with density functional theory in VASP, a plane-wave PAW code, using rVV10, a nonlocal van der Waals functional, with spin. DFT starts from a learned potential's guess (PET-MAD or PET-OMat) where that lies near the starting structure, and from the starting structure too where the guess goes far. A few collinear magnetic orders are tried wherever a moment survives, and the relaxation keeps the starting symmetry unless such an order lowers it. All this is at 0 K, for perfectly ordered crystals, without zero-point energy, spin–orbit coupling or a Hubbard U. VASP gives the energies, forces and stresses, and our own optimiser moves the atoms and the cell, with the stress corrected for the finite cutoff."}, "values": {"volume_Å3_per_atom": 15.82, "density_g_per_cm3": 4.15, "formation_energy_eV_per_atom": -1.268, "band_gap_eV": 3.58, "least_direct_gap_eV": 3.66, "magnetic_order": "none"}, "structure": {"cell": {"a": 4.559, "b": 12.855, "c": 6.761, "beta": 127.03}, "sites": [["As", "4e", 0.1314, 0.1479, 0.1363], ["As", "4e", 0.2673, 0.0953, 0.729], ["O", "4e", 0.0304, 0.5955, 0.6722], ["O", "4e", 0.1158, 0.2151, 0.5479], ["O", "4e", 0.3411, 0.6381, 0.4585]], "relaxed_in": "rVV10", "starting_structure": "a measured one from the Crystallography Open Database", "before_relaxation": {"space_group": "P2_1/c", "cell": {"a": 4.53, "b": 12.99, "c": 6.698, "beta": 128.56}, "sites": [["As", "4e", 0.1459, 0.1496, 0.1416], ["As", "4e", 0.2846, 0.1017, 0.7423], ["O", "4e", 0.01, 0.6025, 0.6613], ["O", "4e", 0.1271, 0.219, 0.5647], ["O", "4e", 0.3156, 0.6381, 0.4608]]}}, "measured": ["Measured at an unlisted temperature: a = 4.530 Å, b = 12.990 Å, c = 6.698 Å and β = 128.56° (Pertlik, Monatshefte für Chemie - Chemical Monthly, 1978; COD 9009693). The relaxed volume is 2.6% larger. In the measured cell, the relaxed fractional coordinates put every atom within 0.13 Å of its measured place."], "notes_on_the_results": {"notes": ["Relaxed As₂O₃: space group P2_1/c, 20 atoms in the primitive cell, 15.82 Å³ per atom, 4.15 g/cm³", "Neighbours: As1 has 3 O (2 at 1.85 and 1 at 1.87 Å) [AsO₃ trigonal pyramid]. As2 has 3 O (1 at 1.83, 1 at 1.84 and 1 at 1.85 Å) [AsO₃ trigonal pyramid]. O1 has 2 As at 1.84 and 1.87 Å (122° apart). O2 has 2 As at 1.83 and 1.85 Å (131° apart). O3 has 2 As at 1.85 Å (123° apart).", "The strongest bonds, judged by their lengths, form layers, and the shortest contact between those is As–O at 3.19 Å.", "Formation energy: −1.268 eV per atom, from grey As (space group R-3m) and O₂ molecules.", "Magnetism: no moments survive from a start with parallel spins.", "Band gap (rVV10): 3.58 eV, indirect, from a point near k = (0.07, 0.25, −0.04) to a point near k = (0.42, 0, −0.65). The least direct gap is 3.66 eV, at a point near k = (0.32, 0, −0.6). Here k is in the reciprocal axes of the conventional cell."]}, "run_times": {"this_calculation": ["VASP, rVV10 single point (20 atoms, 16 k-points, spin-polarised, light settings): 80 s on 32 vCPUs (Intel Xeon).", "The learned potential PET-OMat, finite-difference Hessian to precondition DFT's relaxation, 2 runs (20 atoms): 11 to 12 s each on 4 vCPUs (AMD EPYC).", "VASP, rVV10 relaxation, 2 runs (20 atoms): 5.9 min (16 k-points, 6 steps) and 6.6 min (72 k-points, 3 steps) on 32 vCPUs (Intel Xeon).", "VASP, rVV10 single point with band energies (20 atoms, 30 k-points, bands at 169 k-points): 7.4 min on 32 vCPUs (Intel Xeon).", "Together these used 11 vCPU-hours."]}}